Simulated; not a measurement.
{"formula": "CsVH2Cl8", "space_group": "C2/m", "property": "effective masses", "method": {"name": "r²SCAN+rVV10 without spin–orbit coupling or phonons, as the bare bands' conductivity masses, averaged over each edge's carriers at 300 K", "program": "The DFT code and BoltzTraP2 26.3.1"}, "notes": ["A carrier's mass is the harmonic mean over directions.", "The distance to the next band is the least at one k-point, among the states within 0.1 eV of the edge.", "Values are capped at 50 mₑ. A heavier mass is only rough, and the interpolation's noise can make it far too light.", "Coordinates of k are in the reciprocal axes of the conventional cell."], "caution": "Some of these results are doubtful; see the notes after them.", "structure": {"cell": {"a": 10.418, "b": 6.648, "c": 9.083, "beta": 105.57}, "sites": [["Cs", "2a", 0, 0, 0], ["V", "2c", 0, 0, 0.5], ["H", "4i", 0.2884, 0, 0.7642], ["Cl", "4i", 0.2224, 0, 0.521], ["Cl", "4i", 0.3266, 0, 0.9147], ["Cl", "8j", 0.0304, 0.2423, 0.6803]], "relaxed_in": "r²SCAN+rVV10", "starting_structure": "a calculated one from the Alexandria database"}, "values": {"electron_mass_mₑ": 4.3, "electron_masses_by_direction_mₑ": {"along a": 2.9, "along b": 3.1, "normal to the ab plane": 35}, "electron_density_of_states_mass_mₑ": 6.0, "effective_density_of_conduction_states_at_300_K_per_cm3": 3.7e+20, "conduction_bottom_at": "zone-boundary point k = (1, 0, −0.5)", "distance_to_the_next_conduction_band_eV": 0.0, "hole_mass_mₑ": 2.0, "hole_masses_by_direction_mₑ": {"along b": 0.75, "along a": 6.3, "normal to the ab plane": "over 50"}, "hole_density_of_states_mass_mₑ": 5.2, "effective_density_of_valence_states_at_300_K_per_cm3": 2.9e+20, "valence_top_at": "near k = (0.15, 0, 0.07)", "distance_to_the_next_valence_band_eV": 0.06}, "ground_state": {"method": "r²SCAN+rVV10", "program": "dft", "energy_above_hull_meV_per_atom": 33, "magnetic_order": "none"}, "notes_on_the_results": {"notes": ["Holes, whose edge lies at a point near k = (0.15, 0, 0.07): 0.75 mₑ along b, 6.27 along a and 230 normal to the ab plane, with a harmonic mean of 1.99. Their density-of-states mass, with all bands and valleys, is 5.16 mₑ. At the edge's own wavevector, the next band lies 0.23 eV lower. Among the states within 0.1 eV of the edge, that vertical distance falls to about 0.06 eV.", "HSE06 puts the valence top at Γ, so the holes' masses may differ from these.", "The gap of these bands, 0.98 eV, is well under HSE06's with spin–orbit coupling, 1.81, so their edges may be other states than the real ones, or have other shapes.", "The remaining notes are on the crystal's structure and ground state.", "The crystal's relaxation began in space group P-1 with 12 atoms in the primitive cell, and ended within 0.03 Å of the higher symmetry of space group C2/m.", "At its size, the gap in r²SCAN+rVV10 is typically 20 to 40% too narrow, by our tests, and can be under half the real one."], "on_the_method": {"known_error": "We have no test on bands as narrow as its electrons', whose masses depend strongly on the functional, and whose real carriers often hop as small polarons."}}, "run_times": {"this_property": ["r²SCAN+rVV10 single point with band energies, 6 runs (12 atoms, 90 k-points): from 7 s (bands at 1 k-point) to 19 s (bands at 320 k-points) on 16 vCPUs (Intel Xeon), summing to 79 s.", "BoltzTraP2, band interpolation and Boltzmann transport (12 atoms, 7 bands, 627 irreducible k-points): 11 s on 4 vCPUs (AMD EPYC).", "Together these used 22 vCPU-minutes."]}}